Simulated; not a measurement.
{"formula": "Zn3Ga2Cr12Se24", "space_group": "I-4m2", "property": "orbital make-up of the electronic states", "method": {"name": "r²SCAN, with Löwdin's projections of the states", "program": "our DFT code", "known_error": "In our tests on 61 crystals, our DFT code and VASP agreed within 0.05 eV on a centre and 1 point on a share nine times in ten, but another choice of orbitals often changes a share by 10 to 60% of itself, and typically moves a centre by 0.1 eV, or by 0.3 for an early metal's d and 0.7 for a metal's p."}, "notes": ["Our DFT code projects the states on free atoms' orbitals, made orthogonal by Löwdin's method, and our own script averages over energy, so counts and shares are approximate.", "A shell's centre is the mean energy of the middle 80% of its filled states, over all its element's atoms, and its marks are the means around their 10% and 90% points. Its count includes its share of the bonds, so a formally empty shell has one too.", "In our tests against measurement (in arXiv:1505.05245 and arXiv:2007.11150), r²SCAN put the d states of Zn and Cd 1.6 to 3.2 eV too high.", "Energies are from the valence-band top, and states are counted down to −17 eV. A shell may have gaps between its marks, so its centre is a mean and needn't be a level. Weight in a distant band can pull a mark far out, and the centre too.", "The shares of the highest filled and the lowest empty state are means over any states that are degenerate with them. Those within 0.3 eV can differ, since a flatter band nearby can outweigh that state.", "The rest of the states lies in shells that aren't named, such as most elements' outer s, or in no orbital, as between the atoms. Most metals' empty p shells aren't projected on, so their neighbours' counts and shares take in part of that weight.", "These states are calculated without spin–orbit coupling, which would split Se 4p.", "The remaining notes are on the crystal's structure and ground state.", "r²SCAN can choose the wrong magnetic order, or give one to a crystal that really has none."], "caution": "The crystal's structure or ground state is in some doubt; see the notes after the results.", "structure": {"cell": {"a": 7.445, "c": 31.56}, "sites": [["Zn", "2a", 0, 0, 0], ["Zn", "4f", 0, 0.5, 0.0828], ["Ga", "4e", 0, 0, 0.331], ["Cr", "8i", 0.237, 0, 0.793], ["Cr", "8i", 0.2462, 0, 0.1266], ["Cr", "8i", 0.2497, 0, 0.4583], ["Se", "8i", 0.2311, 0, 0.5383], ["Se", "8i", 0.231, 0, 0.8724], ["Se", "8i", 0.2338, 0, 0.2053], ["Se", "8i", 0.2696, 0, 0.0452], ["Se", "8i", 0.2664, 0, 0.3771], ["Se", "8i", 0.2689, 0, 0.7117]], "relaxed_in": "r²SCAN", "starting_structure": "a calculated one from the Materials Project"}, "values": {"filled_shells": {"Zn 3d": {"electrons_per_atom": 10.0, "centre_eV": -7.15, "lower_mark_eV": -7.3, "upper_mark_eV": -6.7}, "Ga 4s": {"electrons_per_atom": 1.1, "centre_eV": -7.74, "lower_mark_eV": -13.8, "upper_mark_eV": -4.1}, "Ga 4p": {"electrons_per_atom": 1.7, "centre_eV": null, "lower_mark_eV": null, "upper_mark_eV": -1.9}, "Cr 3d": {"electrons_per_atom": 4.7, "centre_eV": -2.2, "lower_mark_eV": -4.7, "upper_mark_eV": -1.0}, "Se 4p": {"electrons_per_atom": 4.7, "centre_eV": -2.92, "lower_mark_eV": -5.2, "upper_mark_eV": -1.0}}, "shares_within_0.3_eV_of_the_valence_band_top_percent": {"Se 4p": 72, "Cr 3d": 24, "the rest": 3}, "shares_within_0.3_eV_of_the_conduction_band_bottom_percent": {"Cr 3d": 43, "Ga 4s": 21, "Se 4p": 18, "Ga 4p": 1, "the rest": 18}, "shares_of_the_highest_filled_state_percent": {"Se 4p": 79, "Cr 3d": 17, "Ga 4p": 1, "the rest": 3}, "shares_of_the_lowest_empty_state_percent": {"Cr 3d": 42, "Ga 4s": 23, "Se 4p": 13, "the rest": 21}, "other_spins_edge_below_the_valence_band_top_eV": 0.16, "other_spins_edge_above_the_conduction_band_bottom_eV": 0.43, "top_and_bottom_have_opposite_spins": true}, "ground_state": {"method": "r²SCAN", "program": "our DFT code", "energy_above_hull_meV_per_atom": 1, "magnetic_order": "ferromagnetic"}, "notes_on_the_results": {"notes": ["Part of Ga 4p lies far down, among the s bands, which pull its lower mark down to −13.3 eV, and can pull its centre too, which comes out at −6.32 eV, so neither is given as a value.", "The remaining notes are on the crystal's structure and ground state.", "Without a U, the gap in r²SCAN of a compound with moments on an open d shell can be several times too narrow."]}, "run_times": {"this_property": ["Our DFT code, r²SCAN single point with density of states (41 atoms, 4×4×4 k-mesh, 8×8×8 k-mesh for the density of states, spin-polarised): 24 min on 16 vCPUs (Intel Xeon)."]}}